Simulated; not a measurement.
{"material": "amorphous SiO₂/largely crystalline HfO₂ with an oxide layer of 50% Ac and 50% Hg", "family": "dipole layers between amorphous silica and largely crystalline hafnia", "design": {"dopant": "Hg", "codopant": "Ac", "share": 50}, "added_cations_1e14_per_cm2": {"Ac": 3.63, "Hg": 3.63}, "method": "Learned potentials made this structure. NEP89 quenched the two films, and PET-MAD relaxed them, and then, with every mass set to 25 u, melted the middle of the stack at 5000 K, held it at 3200 K for 4.5 ps, cooled it to 1400 K in 9 ps and then to 100 K, and relaxed it. r²SCAN at 500 eV (PAW, Γ point, dipole correction) then relaxed it for up to 12 steps, towards 0.12 eV/Å. Atoms tagged 0 stayed where the potentials put them, and those tagged 2 moved as one body. The undoped stacks' and crystalline oxides' values were calculated beforehand in the DFT code, with the same PAW files. A threshold shift is the vacuum step of a blank, which is the same stack with a layer of HfO₂, less this stack's.", "check_against_measurements": "This method missed its check: for six elements, differences between mean shifts were 0.32 V off, where 0.25 was allowed and predicting no change gives 0.44. That supports a large change's direction, and not its size. The other quantities are unchecked. No measured shift was compared for Ac. No measured shift was compared for Hg.", "limits": "There is no silicon channel, gate metal or fixed charge, and the layer was put at the interface by hand. The potentials have no explicit long-range electrostatics. PET-MAD's energies favour large dipoles more than r²SCAN's do, so it probably exaggerates differences between layers. The slab's free faces can set its gap. The melt's height is fixed by an assumed volume for each oxide, which the added thickness mostly repeats.", "note": "This is one small glass. Its step scatters from glass to glass by 0.6 to 1.2 V, depending on the layer, so only the mean of many is a prediction. A state's shares are as the DFT code divides it among the atoms, and another division would give other shares.", "zero_of_the_shifts": "The blank only adds HfO₂ to HfO₂, which should shift nothing, yet its vacuum step lies 0.26 ± 0.05 V from that of the stack with no layer, for an unknown cause. So the zero of these shifts is unsure by about that much, and those from the blank were mostly more negative than the measured ones.", "left_out_of_the_mean_because": "the gap was under 0.2 eV", "r2SCAN": {"vacuum_step_hafnia_less_silica_eV": -0.481, "slab_gap_eV": 0.045, "highest_filled_state_shares": {"O": 0.96, "Si": 0.0, "Hf": 0.04, "Hg": 0.0, "Ac": 0.0}, "lowest_empty_state_shares": {"O": 0.57, "Si": 0.01, "Hf": 0.01, "Hg": 0.4, "Ac": 0.01}, "threshold_shift_V": -0.485, "largest_force_left_eV_per_angstrom": 1.414, "dopants": {"Ac": {"effective_coordination_number": 5.54, "oxygen_bond_angstrom": 2.525, "share_of_its_oxygens_on_Si": 0.46, "share_of_its_oxygens_on_Hf": 0.71}, "Hg": {"effective_coordination_number": 2.35, "oxygen_bond_angstrom": 2.108, "share_of_its_oxygens_on_Si": 0.44, "share_of_its_oxygens_on_Hf": 0.67}}, "Si_O_Si_bridges": 40, "oxygens_on_one_Si": 16, "O_O_bonds": 0}, "structure_from_the_learned_potentials": {"cell_angstrom": [10.5, 10.5, 30.0], "elements": "O Si Si Si O O O Si O O O O O O O Si O O Si Si O O Si O O Si O O Si O Si O Si O Si O O O Si O O O O O Si Si O O O Si O O O O Si O O Si O O O O O Si O Si O Si Si Si O O O O Hf O O O Hf Hf O Hf O Hf Hf O O Hf O O O O Hf O O O O Hf Hf O O O Hf O O Hf O O O O Hf O Hf Hf O O Hf Hf Hf O O O O O O O O O Hf O O Hf Hf Hf Hf O O O O Hf O O O O Hg O Ac Ac O O Hg Hg O O Ac O O Hg O O Ac O", "tags": "000101011001010100111011011100010111100000010000100101010111101011000101121212111112222212121112122222221121222112121211212212111121221211222111111111111111111111", "positions_angstrom": [[7.743, 0.365, 5.824], [9.655, 6.299, 8.442], [7.18, 1.645, 6.699], [8.388, 7.169, 11.33], [1.966, 5.513, 6.026], [2.798, 3.857, 9.997], [10.245, 7.582, 7.657], [2.828, 9.29, 10.503], [2.28, 0.256, 11.058], [6.762, 8.245, 5.629], [7.498, 1.3, 8.277], [10.129, 0.082, 10.57], [8.402, 5.485, 7.792], [3.286, 9.384, 13.668], [0.429, 5.288, 8.364], [2.116, 7.951, 19.394], [3.124, 0.401, 7.05], [3.268, 7.054, 7.788], [8.863, 4.308, 17.013], [2.059, 3.571, 11.422], [4.454, 8.985, 10.536], [9.973, 4.476, 6.072], [5.18, 7.562, 11.006], [3.063, 2.89, 12.539], [5.882, 6.712, 7.616], [9.013, 1.235, 16.257], [5.64, 5.125, 14.625], [7.412, 10.122, 10.325], [1.796, 0.036, 7.92], [5.55, 1.588, 6.499], [4.544, 6.226, 8.375], [2.263, 8.167, 11.549], [3.195, 3.532, 8.466], [9.152, 6.75, 9.924], [9.237, 1.573, 13.443], [0.264, 1.129, 13.498], [8.458, 0.992, 14.762], [1.057, 1.199, 8.814], [6.973, 10.341, 8.826], [4.412, 6.795, 5.49], [4.245, 4.676, 7.992], [9.366, 8.758, 5.638], [4.045, 2.17, 8.575], [6.787, 7.438, 11.022], [7.913, 9.271, 6.218], [8.308, 4.665, 6.395], [7.144, 5.593, 5.591], [2.264, 9.379, 8.965], [0.865, 2.468, 11.096], [2.872, 6.86, 6.21], [5.365, 10.351, 8.468], [4.676, 6.426, 9.958], [7.734, 9.245, 7.867], [1.414, 4.887, 12.021], [6.051, 6.814, 6.005], [8.376, 0.827, 12.289], [7.751, 3.126, 6.369], [8.744, 10.148, 11.268], [9.176, 2.824, 16.452], [1.737, 3.68, 15.207], [3.91, 0.132, 18.856], [1.903, 3.441, 7.454], [8.672, 6.122, 12.509], [0.908, 4.65, 6.932], [6.27, 6.396, 18.162], [3.136, 7.947, 12.961], [0.64, 10.018, 6.949], [0.274, 8.526, 6.458], [4.538, 0.976, 7.617], [0.938, 1.016, 10.428], [1.712, 7.989, 5.82], [8.931, 8.646, 11.835], [8.685, 6.025, 20.01], [2.168, 5.746, 22.689], [8.07, 4.088, 20.147], [10.141, 2.251, 22.482], [1.992, 9.316, 16.461], [2.168, 9.247, 22.692], [10.486, 2.034, 20.187], [4.638, 1.573, 17.668], [4.017, 3.447, 18.084], [7.525, 7.589, 19.327], [6.35, 9.255, 18.687], [3.634, 9.245, 24.089], [6.298, 0.502, 22.987], [7.414, 2.254, 22.69], [4.886, 5.752, 22.505], [6.298, 7.5, 22.988], [9.055, 3.201, 13.368], [4.929, 0.499, 24.462], [2.645, 1.68, 16.702], [7.744, 4.002, 24.506], [1.475, 0.376, 17.699], [6.35, 1.818, 18.492], [10.346, 4.843, 17.529], [7.411, 9.252, 22.692], [1.162, 2.298, 18.601], [3.634, 2.245, 24.089], [8.891, 2.251, 24.07], [10.183, 7.501, 24.437], [7.743, 0.503, 24.505], [10.139, 5.75, 22.482], [3.633, 5.746, 24.087], [4.886, 9.251, 22.506], [0.998, 7.477, 20.593], [6.26, 6.424, 16.143], [2.486, 7.495, 24.506], [8.325, 9.283, 20.297], [2.486, 3.996, 24.505], [4.929, 7.497, 24.463], [1.054, 0.496, 22.97], [2.97, 5.491, 16.662], [2.359, 7.306, 16.068], [1.054, 3.996, 22.967], [0.856, 0.442, 20.985], [2.486, 0.495, 24.51], [7.609, 0.479, 19.173], [8.891, 5.75, 24.07], [2.145, 3.765, 17.357], [9.936, 0.356, 18.968], [10.184, 3.997, 24.438], [9.547, 7.88, 18.532], [10.182, 0.5, 24.438], [4.929, 3.999, 24.464], [6.145, 7.594, 20.791], [4.887, 2.252, 22.506], [6.214, 0.352, 20.832], [8.092, 0.288, 17.161], [10.259, 9.301, 20.284], [10.243, 4.06, 20.398], [2.169, 2.244, 22.692], [0.218, 5.799, 19.294], [1.053, 7.497, 22.968], [8.89, 9.25, 24.07], [5.019, 9.43, 20.187], [7.413, 5.751, 22.69], [0.436, 6.982, 15.498], [6.258, 4.15, 20.841], [7.744, 7.5, 24.504], [6.298, 4.001, 22.988], [10.139, 9.25, 22.482], [2.013, 4.848, 19.3], [5.049, 1.012, 15.766], [1.58, 9.434, 19.158], [3.6, 4.527, 14.36], [1.631, 7.098, 18.131], [4.444, 5.312, 19.775], [0.102, 5.199, 13.846], [4.516, 7.54, 16.001], [8.501, 2.086, 20.144], [7.192, 4.227, 13.532], [5.008, 9.51, 15.81], [8.186, 5.296, 15.935], [7.307, 7.953, 15.713], [2.468, 1.114, 14.186], [4.582, 7.293, 12.485], [0.002, 0.549, 16.32], [5.652, 2.922, 11.501], [2.498, 6.863, 13.987], [3.618, 7.786, 19.873], [9.475, 8.592, 16.199], [7.851, 4.118, 18.239]]}, "structure_after_r2SCAN": {"cell_angstrom": [10.5, 10.5, 30.0], "elements": "O Si Si Si O O O Si O O O O O O O Si O O Si Si O O Si O O Si O O Si O Si O Si O Si O O O Si O O O O O Si Si O O O Si O O O O Si O O Si O O O O O Si O Si O Si Si Si O O O O Hf O O O Hf Hf O Hf O Hf Hf O O Hf O O O O Hf O O O O Hf Hf O O O Hf O O Hf O O O O Hf O Hf Hf O O Hf Hf Hf O O O O O O O O O Hf O O Hf Hf Hf Hf O O O O Hf O O O O Hg O Ac Ac O O Hg Hg O O Ac O O Hg O O Ac O", "tags": "000101011001010100111011011100010111100000010000100101010111101011000101121212111112222212121112122222221121222112121211212212111121221211222111111111111111111111", "positions_angstrom": [[7.743, 0.365, 5.824], [9.655, 6.299, 8.442], [7.18, 1.645, 6.699], [8.287, 7.236, 11.26], [1.966, 5.513, 6.026], [2.755, 3.899, 9.964], [10.245, 7.582, 7.657], [2.767, 9.3, 10.52], [2.187, 0.236, 11.081], [6.762, 8.245, 5.629], [7.498, 1.3, 8.277], [10.077, 0.147, 10.6], [8.402, 5.485, 7.792], [3.069, 9.333, 13.809], [0.429, 5.288, 8.364], [1.475, 8.332, 19.28], [3.124, 0.401, 7.05], [3.268, 7.054, 7.788], [8.585, 4.634, 16.779], [2.073, 3.548, 11.371], [4.391, 9.04, 10.563], [9.973, 4.476, 6.072], [5.117, 7.619, 10.989], [3.111, 2.641, 12.356], [5.882, 6.712, 7.616], [8.698, 1.474, 16.327], [5.414, 5.19, 14.961], [7.371, 10.184, 10.341], [1.796, 0.036, 7.92], [5.55, 1.588, 6.499], [4.544, 6.226, 8.375], [2.23, 8.156, 11.569], [3.195, 3.532, 8.466], [9.131, 6.792, 9.908], [9.03, 1.76, 13.478], [0.094, 1.537, 13.6], [8.214, 1.262, 14.799], [1.057, 1.199, 8.814], [6.973, 10.341, 8.826], [4.412, 6.795, 5.49], [4.245, 4.676, 7.992], [9.366, 8.758, 5.638], [4.045, 2.17, 8.575], [6.718, 7.558, 10.907], [7.913, 9.271, 6.218], [8.308, 4.665, 6.395], [7.144, 5.593, 5.591], [2.264, 9.379, 8.965], [0.847, 2.498, 11.09], [2.872, 6.86, 6.21], [5.365, 10.351, 8.468], [4.617, 6.462, 9.962], [7.734, 9.245, 7.867], [1.593, 4.849, 12.132], [6.051, 6.814, 6.005], [8.328, 0.855, 12.34], [7.751, 3.126, 6.369], [8.692, 10.203, 11.282], [8.919, 3.058, 16.547], [1.378, 4.206, 15.376], [3.234, 0.692, 18.897], [1.903, 3.441, 7.454], [8.452, 6.169, 12.425], [0.908, 4.65, 6.932], [5.581, 6.739, 18.383], [3.091, 7.94, 12.992], [0.64, 10.018, 6.949], [0.274, 8.526, 6.458], [4.538, 0.976, 7.617], [0.903, 1.039, 10.422], [1.712, 7.989, 5.82], [8.871, 8.687, 11.805], [7.881, 6.298, 19.981], [1.624, 6.184, 22.692], [7.271, 4.347, 19.712], [9.597, 2.689, 22.486], [1.883, 9.796, 16.492], [1.625, 9.685, 22.695], [9.868, 2.443, 20.24], [4.186, 2.083, 17.783], [3.475, 3.896, 18.309], [6.919, 7.988, 19.367], [5.703, 9.706, 18.694], [3.09, 9.683, 24.093], [5.755, 0.94, 22.991], [6.87, 2.691, 22.694], [4.342, 6.189, 22.509], [5.755, 7.938, 22.991], [8.748, 3.39, 13.277], [4.385, 0.937, 24.466], [2.272, 2.201, 16.758], [7.201, 4.44, 24.51], [1.258, 0.895, 17.884], [5.927, 2.404, 18.553], [9.902, 5.304, 17.487], [6.867, 9.69, 22.696], [0.671, 2.713, 18.695], [3.09, 2.683, 24.093], [8.347, 2.688, 24.074], [9.639, 7.939, 24.44], [7.199, 0.941, 24.508], [9.596, 6.188, 22.486], [3.089, 6.183, 24.091], [4.342, 9.689, 22.51], [0.467, 7.865, 20.569], [5.943, 6.65, 16.445], [1.942, 7.933, 24.509], [7.712, 9.692, 20.307], [1.942, 4.434, 24.509], [4.386, 7.935, 24.466], [0.51, 0.934, 22.974], [2.723, 6.009, 16.897], [2.227, 7.747, 16.016], [0.51, 4.433, 22.971], [0.362, 0.871, 20.974], [1.942, 0.933, 24.514], [7.077, 0.866, 19.174], [8.347, 6.187, 24.073], [1.671, 4.281, 17.532], [9.263, 0.794, 19.105], [9.641, 4.435, 24.442], [9.016, 8.165, 18.845], [9.638, 0.938, 24.441], [4.386, 4.437, 24.467], [5.516, 8.066, 20.808], [4.343, 2.69, 22.51], [5.616, 0.795, 20.817], [7.616, 0.648, 17.171], [9.665, 9.724, 20.355], [9.426, 4.443, 20.207], [1.625, 2.682, 22.695], [-0.509, 6.227, 19.397], [0.51, 7.934, 22.971], [8.346, 9.688, 24.074], [4.427, 9.856, 20.246], [6.869, 6.189, 22.694], [0.379, 7.521, 15.267], [5.683, 4.555, 20.808], [7.2, 7.938, 24.508], [5.755, 4.439, 22.992], [9.595, 9.688, 22.486], [1.345, 5.376, 19.374], [4.644, 1.381, 15.92], [0.887, 9.81, 19.102], [3.345, 4.761, 14.918], [0.956, 7.606, 17.952], [3.781, 5.832, 20.017], [0.008, 5.632, 13.687], [4.457, 7.878, 15.901], [7.873, 2.483, 20.188], [7.058, 4.364, 13.969], [4.982, 9.88, 16.054], [8.154, 5.476, 15.426], [7.258, 8.039, 16.461], [2.236, 1.019, 14.443], [4.558, 7.341, 12.496], [-0.316, 0.803, 16.5], [5.0, 3.369, 12.846], [2.489, 6.844, 14.028], [3.0, 8.286, 19.718], [9.499, 8.846, 16.577], [7.248, 4.738, 17.731]]}, "run_times": ["melt and quench of 2 cells with the learned potential PET-MAD, 64 runs (162 atoms): 2,187 to 12,971 s each on 4 vCPUs (AMD EPYC, Intel Xeon).", "r²SCAN relaxation, 117 runs (162 atoms): 395 to 4,771 s each on 16 vCPUs (AMD EPYC, Intel Xeon).", "HSE06 single point (162 atoms): 1,364 s on 16 vCPUs (AMD EPYC)."]}